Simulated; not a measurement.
{"formula": "CdIrAsO6", "space_group": "P-31c", "property": "Mössbauer parameters", "of": {"nucleus": "193Ir"}, "method": {"name": "r²SCAN", "program": "dft", "known_error": "These runs use the DFT code's usual PAW data, as the ground state did."}, "notes": ["The hyperfine field rests on the calculated magnetic order, leaves out its orbital and dipolar parts, which can be as large, and isn't given as a value. It has hardly been tested at this nucleus, and may be several times off.", "Spin–orbit coupling is left out, which can move the gradients at and beside Ir. In our tests it moved some heavy elements' by next to nothing, and Bi's in Bi₂Se₃ by over half.", "The gradients are those of the magnetic state, whose order, uneven filling of the orbitals or slight distortion can give a site a gradient or an asymmetry that the structure's symmetry forbids.", "The gradient at Ir depends on how its open d shell is filled, which spin–orbit coupling, left out here, can change. In our tests on four salts of Fe with nearly degenerate d orbitals, the splittings were mostly 1.6 to 3 times too large.", "The remaining notes are on the crystal's structure and ground state.", "Without a U, r²SCAN can turn an insulating oxide or halide with moments into a metal.", "The magnetic orders were compared without spin–orbit coupling, which is strong on Ir, and can change which is lowest.", "r²SCAN can give a metal moments that are too large, or that the real one lacks, and can choose the wrong order."], "caution": "The crystal's structure or ground state is in some doubt; see the notes after the results.", "structure": {"cell": {"a": 5.047, "c": 9.566}, "sites": [["Cd", "2b", 0, 0, 0], ["Ir", "2c", "1/3", "2/3", 0.25], ["As", "2d", "2/3", "1/3", 0.25], ["O", "12i", 0.0162, 0.3764, 0.6429]], "relaxed_in": "r²SCAN", "starting_structure": "a calculated one from the Alexandria database"}, "values": {"sites": {"Ir": {"isomer_shift_mm_per_s": -0.09, "quadrupole_splitting_mm_per_s": -0.95, "Vzz_1e21_V_per_m2": -6.18, "asymmetry": 0, "Vzz_axis": "along c", "contact_hyperfine_field_T": null}}}, "ground_state": {"method": "r²SCAN", "program": "dft", "energy_above_hull_meV_per_atom": 49, "magnetic_order": "antiferromagnetic"}, "notes_on_the_results": {"notes": ["The parameters are for atoms at rest. Velocities are for the γ ray of 73 keV. The splitting has the sign of eQVzz, for the ground level's tabulated quadrupole moment Q of +751 mb (Stone, IAEA, INDC(NDS)-0833, 2021).", "At Ir, a coarser mesh of k-points changes the quadrupole splitting by 0.07 mm/s.", "At Ir the calculation gives a contact hyperfine field of size 56.6 T.", "By Löwdin's projections in the DFT code, Ir's d orbitals hold 6.77 electrons, and dxy + dx²−y² − (dxz + dyz)/2 − dz² is −0.23, with z along the axis of Vzz. These counts move charge from anions to cations, so they compare only between sites with like neighbours, and to about 0.03 electron. A positive imbalance makes Vzz more positive, but uneven p orbitals, which aren't counted, often outweigh it.", "The isomer shift is against Ir metal, from the density at the nucleus by a straight line that is fitted to the measured shifts of 7 sites. So few sites make the known error itself unsure, and five of them are complex ions, which we calculated in salts of our own choice.", "The remaining notes are on the crystal's structure and ground state.", "The Ir ions lie on a symmetry axis and, by a rough count from the net moment, may have their d level partly filled. Uniform strains that split it led to no clearly lower state, but no run started from a Jahn–Teller distortion that alternates from ion to ion. So r²SCAN could have missed a gap that needs such a distortion, or an order of the orbitals or charges.", "By the formula's charges, its Ir has four 5d electrons, and in an octahedron spin–orbit coupling usually leaves such an ion with no moment (J = 0). So the real crystal may well have no moments on Ir, and no order of them. In our tests K₂OsBr₆ and Ba₂YIrO₆ kept their moments even with the coupling, though both are really non-magnetic (Warzanowski et al., doi:10.1103/PhysRevB.108.125120, 2023; and Hammerath et al., arXiv:1707.06027, 2017).", "We don't give the band gap with spin–orbit coupling, which is in doubt."]}, "run_times": {"this_property": ["r²SCAN single point with electric field gradients (18 atoms, 1,183 k-points, spin-polarised): 96 s on 16 vCPUs (Intel Xeon).", "r²SCAN single point with electric field gradients on a coarser k-mesh as a check (18 atoms, 600 k-points, spin-polarised): 5.5 min on 4 vCPUs (Intel Xeon).", "r²SCAN single point (18 atoms, 600 k-points, spin-polarised): 88 s on 16 vCPUs (Intel Xeon).", "Together these used 71 vCPU-minutes."]}}